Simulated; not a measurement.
{"formula": "TiRh5Zn2", "space_group": "I4/mmm", "property": "plasma frequency and Fermi velocity", "method": {"name": "r²SCAN", "program": "The DFT code and BoltzTraP2 26.3.1", "known_error": "In our tests on 28 metals, its plasma frequencies missed the measured ones by 13% in the median and were mostly too high, most of all in the magnets Fe and FeSn, at 1.7 and 2.6 times the measured."}, "notes": ["BoltzTraP2 interpolated the bands from 525 irreducible k-points. The sums over the Fermi surface are at 300 K, without spin–orbit coupling. The plasma frequency is Drude's, unscreened. All electrons are taken to have one mean free path λ, which isn't calculated. Correlations that make electrons heavier are left out."], "structure": {"cell": {"a": 3.95, "c": 14.017}, "sites": [["Ti", "2a", 0, 0, 0], ["Rh", "2b", 0, 0, 0.5], ["Rh", "8g", 0, 0.5, 0.1279], ["Zn", "4e", 0, 0, 0.2495]], "relaxed_in": "r²SCAN", "starting_structure": "a calculated one from the Alexandria database"}, "values": {"plasma_frequency_eV": 4.01, "rms_fermi_velocity_1e5_m_per_s": 4.29, "resistivity_times_mean_free_path_1e-16_ohm_m2": 14.1, "lowest_plasma_frequency_eV": 3.54, "highest_plasma_frequency_eV": 4.23, "resistivity_times_mean_free_path_along_best_axis_1e-16_ohm_m2": 13.2, "resistivity_times_mean_free_path_along_worst_axis_1e-16_ohm_m2": 16.0}, "ground_state": {"method": "r²SCAN", "program": "dft", "energy_above_hull_meV_per_atom": 39, "magnetic_order": "none"}, "notes_on_the_results": {"notes": ["The plasma frequency is 4.23 eV in the ab plane and 3.54 along c, with a root mean square of 4.01. On their own k-mesh, these sums have 0.46 states per eV and atom at the Fermi level.", "The resistivity times λ is 13.2 × 10⁻¹⁶ Ω m² in the ab plane and 16.0 along c, with a harmonic mean of 14.1."]}, "run_times": {"this_property": ["r²SCAN single point with band energies, 2 runs (8 atoms, 400 k-points): 12 s (bands at 87 k-points) and 15 s (bands at 180 k-points) on 4 vCPUs (AMD EPYC).", "r²SCAN single point with band energies, 3 runs (8 atoms, 400 k-points): from 11 s to 11 s (both of those: bands at 320 k-points) on 16 vCPUs (AMD EPYC), summing to 33 s.", "BoltzTraP2, band interpolation and Boltzmann transport, 3 runs (8 atoms, 11 bands): from 5 s (87 irreducible k-points) to 7 s (525 irreducible k-points) on 4 vCPUs (AMD EPYC), summing to 17 s.", "Together these used 12 vCPU-minutes."]}}